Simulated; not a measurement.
{"formula": "K3Au2", "space_group": "Immm", "property": "electric field gradients and quadrupole couplings", "method": {"name": "r²SCAN", "program": "dft", "known_error": "These runs use's own PAW data, which differ from the ground state's."}, "notes": ["The gradients are for atoms at rest. Vzz is the tensor's principal value of largest size. A coupling is the size of eQVzz/h, for the isotope's tabulated quadrupole moment Q (Stone, IAEA, INDC(NDS)-0833, 2021). A site's number counts its element's sites in the structure's order.", "Spin–orbit coupling is left out, which can move the gradients at and beside Au. In our tests it moved some heavy elements' by next to nothing, and Bi's in Bi₂Se₃ by over half."], "caution": "The crystal's structure or ground state is in some doubt; see the notes after the results.", "structure": {"cell": {"a": 5.041, "b": 7.381, "c": 9.307}, "sites": [["K", "2a", 0, 0, 0], ["K", "4j", 0.5, 0, 0.2946], ["Au", "4h", 0, 0.1904, 0.5]], "relaxed_in": "r²SCAN", "starting_structure": "a calculated one from the Open Quantum Materials Database"}, "values": {"sites": {"K1": {"Vzz_1e21_V_per_m2": 2.86, "asymmetry": 0.24, "isotope": "39K", "quadrupole_coupling_size_MHz": 4.17, "highest_NQR_line_MHz": 2.11}, "K2": {"Vzz_1e21_V_per_m2": 0.21, "asymmetry": 0.11, "isotope": "39K", "quadrupole_coupling_size_MHz": 0.312, "highest_NQR_line_MHz": 0.156}, "Au": {"Vzz_1e21_V_per_m2": -11.1, "asymmetry": 0.66, "Vzz_axis": "along b (towards a neighbouring Au)", "isotope": "197Au", "quadrupole_coupling_size_MHz": 146, "highest_NQR_line_MHz": 78.3}}}, "ground_state": {"method": "r²SCAN", "program": "dft", "energy_above_hull_meV_per_atom": 6, "magnetic_order": "none"}, "notes_on_the_results": {"notes": ["By Löwdin's projections in the DFT code, Au's d orbitals hold 9.92 electrons, and dxy + dx²−y² − (dxz + dyz)/2 − dz² is +0.02, with z along the axis of Vzz. These counts move charge from anions to cations, so they compare only between sites with like neighbours, and to about 0.03 electron. A positive imbalance makes Vzz more positive, but uneven p orbitals, which aren't counted, often outweigh it.", "The gradient at Au is less sure than the known error says. Those of linear gold(I) were 11 to 38% too small, and those of square-planar gold(III) up to 1.9 mm/s off, most of all where the measured one is near zero.", "At K1 and K2, a coarser mesh of k-points may change the gradient by up to a quarter, or by 0.04 × 10²¹ V/m² where it is small.", "The remaining notes are on the crystal's structure and ground state.", "The crystal lies 6 meV per atom above another structure of this formula, one from our own calculations in space group C2/c."]}, "run_times": {"this_property": ["r²SCAN single point with electric field gradients (5 atoms, 2,304 k-points): 93 s on 4 vCPUs (Intel Xeon).", "r²SCAN single point with electric field gradients on a coarser k-mesh as a check (5 atoms, 1,215 k-points): 21 s on 4 vCPUs (Intel Xeon).", "r²SCAN single point (5 atoms, 600 k-points): 20 s on 4 vCPUs (Intel Xeon).", "Together these used 8.9 vCPU-minutes."]}}